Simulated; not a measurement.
{"formula": "Mg2P2Se6", "space_group": "R-3", "property": "shifts of the vibrations at Γ with pressure", "method": {"name": "harmonic modes at Γ, from force constants by displacements in r²SCAN+rVV10, in cells with 2% less and more volume, with the shape and atoms relaxed", "program": "The DFT code, with our own scripts for the modes and their slopes", "known_error": "In our tests on 14 insulators without moments, half of 62 measured slopes, all under 10 cm⁻¹ per GPa, were met within 0.4, and nine in ten within 1.1."}, "notes": ["A Grüneisen parameter is −d ln ν/d ln V, and a slope is that times the frequency over the bulk modulus, both at zero pressure and 0 K.", "In our tests, two codes' Grüneisen parameters differed by up to 0.15 for lines above 170 cm⁻¹, and mostly by up to 0.4 for those from 90 to 150, and none under 90 was compared. For a line near 90 cm⁻¹ that pressure softens fast, they were −5.9 and −4.4.", "Polar modes are taken at their transverse frequencies.", "The remaining notes are on the crystal's structure and ground state.", "The gap in r²SCAN+rVV10 is typically 20 to 30% too narrow, by our tests."], "structure": {"cell": {"a": 6.394, "c": 20.234}, "sites": [["Mg", "6c", 0, 0, 0.1678], ["P", "6c", 0, 0, 0.4451], ["Se", "18f", 0.0016, 0.3384, 0.2514]], "relaxed_in": "r²SCAN+rVV10", "starting_structure": "a measured one from the Crystallography Open Database"}, "values": {"highest_mode_slope_cm-1_per_GPa": 3.1, "highest_mode_gruneisen_parameter": 0.14, "least_gruneisen_parameter_of_modes_from_50_cm-1": 0.1, "modes": [{"frequency_cm-1": 57, "symmetry": "Ag", "allowed_in": "Raman", "gruneisen_parameter": 1.3, "slope_cm-1_per_GPa": 3.3, "kinetic_energy_and_motion": "Se 86%; turns P₂Se₆ groups"}, {"frequency_cm-1": 88, "symmetry": "Eg", "allowed_in": "Raman", "gruneisen_parameter": 1.4, "slope_cm-1_per_GPa": 5.2, "kinetic_energy_and_motion": "Se 93%; turns P₂Se₆ groups"}, {"frequency_cm-1": 109, "symmetry": "Au", "allowed_in": "infrared", "gruneisen_parameter": 0.7, "slope_cm-1_per_GPa": 3.4, "kinetic_energy_and_motion": "Se 100%; bends P₂Se₆ groups"}, {"frequency_cm-1": 112, "symmetry": "Eu", "allowed_in": "infrared", "gruneisen_parameter": 0.5, "slope_cm-1_per_GPa": 2.5, "kinetic_energy_and_motion": "Se 98%; bends P₂Se₆ groups"}, {"frequency_cm-1": 126, "symmetry": "Eg", "allowed_in": "Raman", "gruneisen_parameter": 0.3, "slope_cm-1_per_GPa": 1.5, "kinetic_energy_and_motion": "Se 92%; bends P₂Se₆ groups"}, {"frequency_cm-1": 146, "symmetry": "Eu", "allowed_in": "infrared", "gruneisen_parameter": 0.3, "slope_cm-1_per_GPa": 1.7, "kinetic_energy_and_motion": "Se 86%; bends P₂Se₆ groups"}, {"frequency_cm-1": 149, "symmetry": "Au", "allowed_in": "infrared", "gruneisen_parameter": 0.2, "slope_cm-1_per_GPa": 1.2, "kinetic_energy_and_motion": "Se 50%, P 33%, Mg 18%; bends P₂Se₆ groups"}, {"frequency_cm-1": 149, "symmetry": "Ag", "allowed_in": "Raman", "gruneisen_parameter": 0.8, "slope_cm-1_per_GPa": 5.1, "kinetic_energy_and_motion": "Se 99%; bends P₂Se₆ groups"}, {"frequency_cm-1": 165, "symmetry": "Eg", "allowed_in": "Raman", "gruneisen_parameter": 0.1, "slope_cm-1_per_GPa": 1.0, "kinetic_energy_and_motion": "Se 89%; bends P₂Se₆ groups"}, {"frequency_cm-1": 215, "symmetry": "Eu", "allowed_in": "infrared", "gruneisen_parameter": 0.81, "slope_cm-1_per_GPa": 7.7, "kinetic_energy_and_motion": "Mg 84%, Se 16%; stretches Mg–Se"}, {"frequency_cm-1": 219, "symmetry": "Ag", "allowed_in": "Raman", "gruneisen_parameter": 1.02, "slope_cm-1_per_GPa": 9.9, "kinetic_energy_and_motion": "Mg 80%, Se 20%; stretches Mg–Se"}, {"frequency_cm-1": 221, "symmetry": "Ag", "allowed_in": "Raman", "gruneisen_parameter": 0.28, "slope_cm-1_per_GPa": 2.7, "kinetic_energy_and_motion": "Se 92%"}, {"frequency_cm-1": 232, "symmetry": "Eg", "allowed_in": "Raman", "gruneisen_parameter": 0.82, "slope_cm-1_per_GPa": 8.4, "kinetic_energy_and_motion": "Mg 89%; stretches Mg–Se"}, {"frequency_cm-1": 261, "symmetry": "Au", "allowed_in": "infrared", "gruneisen_parameter": 0.56, "slope_cm-1_per_GPa": 6.4, "kinetic_energy_and_motion": "Se 45%, Mg 44%; stretches Mg–Se"}, {"frequency_cm-1": 340, "symmetry": "Au", "allowed_in": "infrared", "gruneisen_parameter": 0.16, "slope_cm-1_per_GPa": 2.4, "kinetic_energy_and_motion": "P 45%, Mg 30%, Se 25%; stretches Mg–Se"}, {"frequency_cm-1": 441, "symmetry": "Eu", "allowed_in": "infrared", "gruneisen_parameter": 0.18, "slope_cm-1_per_GPa": 3.5, "kinetic_energy_and_motion": "P 81%, Se 19%; stretches P–Se antisymmetrically"}, {"frequency_cm-1": 453, "symmetry": "Eg", "allowed_in": "Raman", "gruneisen_parameter": 0.14, "slope_cm-1_per_GPa": 2.9, "kinetic_energy_and_motion": "P 84%; stretches P–Se antisymmetrically"}, {"frequency_cm-1": 495, "symmetry": "Ag", "allowed_in": "Raman", "gruneisen_parameter": 0.14, "slope_cm-1_per_GPa": 3.1, "kinetic_energy_and_motion": "P 96%"}], "bulk_modulus_GPa": 23, "percent_change_of_axes_for_1_percent_of_volume": {"a": 0.15, "c": 0.71}}, "ground_state": {"method": "r²SCAN+rVV10", "program": "dft", "energy_above_hull_meV_per_atom": 0, "magnetic_order": "none"}, "notes_on_the_results": {"notes": ["A separate calculation of its harmonic spectrum, by frozen waves, found no imaginary mode at its own wavevectors."]}, "run_times": {"this_property": ["r²SCAN+rVV10 relaxation in a fixed cell, 7 runs (10 atoms, 196 k-points): from 5 s (1 step) to 18 s (5 steps) on 16 vCPUs (AMD EPYC), summing to 75 s.", "r²SCAN+rVV10 finite-difference Γ-point phonons with their ground state, 3 runs (10 atoms, 81 k-points): 41 to 43 s each on 16 vCPUs (AMD EPYC), summing to 2.1 min.", "Together these used 54 vCPU-minutes."]}}